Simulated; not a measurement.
{"formula": "Hf5VRu4", "space_group": "P4/mmm", "property": "orbital make-up of the electronic states", "method": {"name": "r²SCAN, with Löwdin's projections of the states", "program": "our DFT code", "known_error": "In our tests on 61 crystals, our DFT code and VASP agreed within 0.05 eV on a centre and 1 point on a share nine times in ten, but another choice of orbitals often changes a share by 10 to 60% of itself, and typically moves a centre by 0.1 eV, or by 0.3 for an early metal's d and 0.7 for a metal's p."}, "notes": ["Our DFT code projects the states on free atoms' orbitals, made orthogonal by Löwdin's method, and our own script averages over energy, so counts and shares are approximate.", "A shell's centre is the mean energy of the middle 80% of its filled states, over all its element's atoms, and its marks are the means around their 10% and 90% points. Its count includes its share of the bonds, so a formally empty shell has one too.", "Energies are from the Fermi level, and states are counted down to −12 eV, or −17 for Hf 5d and V 3d. A shell may have gaps between its marks, so its centre is a mean and needn't be a level. Weight in a distant band can pull a mark far out, and the centre too.", "Densities of states are of both spins, and are converged to about 5%, except beside narrow peaks and in dips. Those at the Fermi level are averaged over about 0.1 eV, so beside a steep edge they take in its tail.", "The rest of the states lies in shells that aren't named, such as most elements' outer s, or in no orbital, as between the atoms. Most metals' empty p shells aren't projected on, so their neighbours' counts and shares take in part of that weight.", "These states are calculated without spin–orbit coupling, which would split Hf 5d.", "The remaining notes are on the crystal's structure and ground state.", "r²SCAN can give a metal moments that are too large, or that the real one lacks, and can choose the wrong order."], "structure": {"cell": {"a": 3.247, "c": 16.326}, "sites": [["Hf", "1a", 0, 0, 0], ["Hf", "2g", 0, 0, 0.1972], ["Hf", "2g", 0, 0, 0.3941], ["V", "1d", 0.5, 0.5, 0.5], ["Ru", "2h", 0.5, 0.5, 0.0989], ["Ru", "2h", 0.5, 0.5, 0.2968]], "relaxed_in": "r²SCAN", "starting_structure": "a calculated one from the Alexandria database"}, "values": {"filled_shells": {"Hf 5d": {"electrons_per_atom": 2.9, "centre_eV": -2.89, "lower_mark_eV": -4.7, "upper_mark_eV": -1.1}, "V 3d": {"electrons_per_atom": 3.8, "centre_eV": -1.87, "lower_mark_eV": -3.2, "upper_mark_eV": -1.1}, "Ru 4d": {"electrons_per_atom": 7.4, "centre_eV": -2.93, "lower_mark_eV": -4.5, "upper_mark_eV": -1.6}}, "states_at_the_fermi_level_per_eV_per_atom": 0.2, "mean_states_per_eV_per_atom_in_ranges_from_the_fermi_level": {"−1.5 to 0 eV": 0.46, "−0.3 to 0 eV": 0.19, "0 to 0.3 eV": 0.45, "0 to 1.5 eV": 0.85}, "shares_at_the_fermi_level_percent": {"Hf 5d": 46, "Ru 4d": 22, "V 3d": 11, "the rest": 21}, "states_at_the_fermi_level_per_eV_per_atom_of_its_element": {"Hf 5d": 0.19, "V 3d": 0.22, "Ru 4d": 0.11}}, "ground_state": {"method": "r²SCAN", "program": "our DFT code", "energy_above_hull_meV_per_atom": 0, "magnetic_order": "antiferromagnetic"}, "notes_on_the_results": {"notes": ["Within 1.5 eV of the Fermi level the density of states, per eV and atom and averaged over about 0.1 eV, is highest (1.31) at the lower end of that range. Within 1.5 eV of the Fermi level it is lowest (0.18) at −0.10 eV."]}, "run_times": {"this_property": ["Our DFT code, r²SCAN single point with density of states (40 atoms, 8×8×8 k-mesh, 14×14×14 k-mesh for the density of states, spin-polarised): 34 min on 16 vCPUs (AMD EPYC)."]}}